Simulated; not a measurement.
{"formula": "KNaSe", "space_group": "Pnma", "property": "lattice thermal conductivity", "of": {"temperature_K": 600}, "method": {"name": "the phonons' Boltzmann equation with three-phonon, four-phonon and isotope scattering, and wave-like tunnelling between branches, on forces from r²SCAN+rVV10", "program": "The DFT code, phono3py 4.13 and FourPhonon 1.3, with our own scripts for the force constants", "known_error": "In our tests near 300 K, some in PBEsol, crystals that were too anharmonic for this method or had imaginary modes came out at 0.3 to 4 times the measured value."}, "notes": ["Wavevectors q are in the reciprocal axes of the conventional cell.", "The remaining notes are on the crystal's structure and ground state.", "The gap in r²SCAN+rVV10 is typically 20 to 30% too narrow, by our tests."], "caution": "Some of these results are doubtful; see the notes after them.", "values": {"conductivity_W_per_m_K": null}, "structure": {"cell": {"a": 8.005, "b": 4.789, "c": 8.571}, "sites": [["K", "4c", 0.0108, 0.25, 0.1867], ["Na", "4c", 0.1471, 0.25, 0.5758], ["Se", "4c", 0.2801, 0.25, 0.8958]], "relaxed_in": "r²SCAN+rVV10", "starting_structure": "a measured one from the Crystallography Open Database"}, "ground_state": {"method": "r²SCAN+rVV10", "program": "dft", "energy_above_hull_meV_per_atom": 0, "magnetic_order": "none"}, "notes_on_the_results": {"notes": ["The conductivity isn't settled, since in displacements as large as thermal motion's at 600 K the cubic forces are 34.9% of the harmonic ones, and we trust force constants of the lattice at rest only up to 30%. Its phonons' widths are on average 6.0% of their frequencies. The fitted force constants give no imaginary phonon.", "The solution itself came to 0.95 W/(m K), as a mean over directions. That and the figures below may be far off, and count as no values. In our tests, crystals that were too anharmonic mostly came out at 0.4 to 0.9 times their measured conductivities, but CuI at 4 times. The force constants were fitted to the forces in 118 randomly displaced supercells, with Born charges found by perturbation theory with r²SCAN.", "By direction, the solution came to 0.85 W/(m K) along a, 1.08 along b and 0.91 along c.", "The heat capacity is 1.50 MJ/(m³ K). In displacements as large as classical thermal motion's, the cubic forces are 35% of the harmonic ones. The strongest bonds set that figure, which says little of a loosely held atom. Over all the modes, most of which carry little heat, the phonons' widths are on average 6.0% of their frequencies, and would be 3.2% without four-phonon scattering. Four-phonon collisions make 18% of the scattering of those that carry the heat.", "Half of the heat is carried by phonons below 45 cm⁻¹, and nine tenths below 93, in a spectrum that reaches 217. Half is carried by free paths of over 7.6 nm, in modes that hold 1.6% of the heat capacity. Half is carried by phonons that are faster than 2.0 km/s, and half by those that live longer than 3.8 ps. These medians follow whichever modes still carry the heat, so more scattering can raise them.", "By frequency, in steps of 20 cm⁻¹ from zero, the shares of the heat are 13, 30, 25, 15, 9 and 4%, with 4% above 120. By branch, counted from the lowest at each wavevector, the first 6 carry 26, 21, 26, 5, 4 and 4%, and the other 30 together 14%.", "These are the 8 modes with the largest shares of the heat on this mesh of 637 wavevectors, each with its number of equivalent wavevectors, its frequency, speed and lifetime, and their joint share: branch 3 at q = (1/7, 0, 0), ×2, 23 cm⁻¹, 3.8 km/s, 16 ps, 2.5%; branch 3 at q = (1/7, 1/13, 1/7), ×8, 39 cm⁻¹, 3.9 km/s, 5.5 ps, 2.5%; branch 3 at q = (0, 0, 1/7), ×2, 20 cm⁻¹, 3.5 km/s, 18 ps, 2.2%; branch 3 at q = (0, 1/13, 0), ×2, 22 cm⁻¹, 3.9 km/s, 15 ps, 2.1%; branch 3 at q = (1/7, 0, 1/7), ×4, 30 cm⁻¹, 3.6 km/s, 9.2 ps, 2.0%; branch 3 at q = (0, 1/13, 1/7), ×4, 33 cm⁻¹, 4.1 km/s, 6.5 ps, 1.9%; branch 1 at q = (1/7, 1/13, 0), ×4, 18 cm⁻¹, 2.2 km/s, 21 ps, 1.7%; branch 3 at q = (1/7, 1/13, 0), ×4, 32 cm⁻¹, 3.9 km/s, 5.6 ps, 1.5%. The modes nearest Γ also stand for the longer waves that the mesh misses, so their shares, and those of the lowest frequencies, depend on the mesh. The four-phonon rates are sampled at random, so the lifetime and share of a mode that is scattered mostly that way can be far off.", "It would be 22% higher without four-phonon scattering, the same with one isotope of each element, and the same by relaxation times. Tunnelling between modes gives 23% of it, or 0.22 W/(m K), which is left out of the shares of the heat above. Our own correction for the longest sound waves, which phono3py's mesh samples poorly, gives 8% of the conductivity. In grains of 100 nm, whose walls scatter every phonon, it is 0.85 W/(m K), or 89% as much. That includes 0.22 W/(m K) of tunnelling, which was calculated again with the walls' scattering added to the modes' widths. Of the heat in those grains, tunnelling aside, half is carried below 49 cm⁻¹ and nine tenths below 96, and the lowest three branches carry 69%. With tunnelling, the conductivity within such a grain is 0.76 W/(m K) along a, 0.98 along b and 0.82 along c. Tunnelling isn't calculated again for the mean values without four-phonon scattering and with one isotope of each element, but is held at 0.22 W/(m K).", "By the fitted force constants, the lowest optical mode at Γ is 62 cm⁻¹, moving the atoms mostly along c, with 71% of its kinetic energy on Se and 21% on K; and the lowest mode of the waves that double the cell, at q = (1/2, 0, 0), is 40 cm⁻¹, moving the atoms mostly along c, with 58% of its kinetic energy on Se, 28% on K and 13% on Na. Under 40 cm⁻¹ the fit can be off by tens of cm⁻¹, and can hide a weak instability. A mode can be low because its atoms are heavy, so these shares needn't show which atom is held most loosely.", "At 600 K its phonons are strongly damped. Heat then also shifts their frequencies, which is left out, and can change the value by a third or more.", "A separate calculation of its harmonic spectrum, by frozen waves, found no imaginary mode at its own wavevectors."]}, "run_times": {"this_property": ["Drawing of randomly displaced supercells: 1 s on 4 vCPUs (AMD EPYC).", "r²SCAN+rVV10 single point, 122 runs: from 6 s (48 atoms, 4 k-points) to 22 s (60 atoms, 2×2×2 k-mesh) on 16 vCPUs (AMD EPYC), summing to 26 min.", "r²SCAN DFPT permittivity and Born charges with their ground state (12 atoms, 54 k-points, further k-points of its own for the field's response): 22 s on 16 vCPUs (AMD EPYC).", "phono3py and FourPhonon, phonon Boltzmann transport with three-phonon scattering and randomly sampled four-phonon processes, after a fit of force constants to given forces (12 atoms, 637 three-phonon q-points): 2.8 min on 16 vCPUs (AMD EPYC).", "Together these used 7.7 vCPU-hours."]}}